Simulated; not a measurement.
{"formula": "Y6Co2Sn", "space_group": "Immm", "property": "Bader charges", "method": {"name": "r²SCAN, with Bader's analysis of the density", "program": "our DFT code", "known_error": "In our tests on over 100 crystals, our DFT code's and VASP's mean charges of an element differed by 0.01 e in the median, and by about 0.3 e at most, in perchlorates, where our DFT code's match a calculation with all the electrons."}, "notes": ["Sites are numbered by element in the order of the structure's list, and are given only where an element's atoms differ by 0.05 e or more.", "A Bader charge is not an oxidation state: in a salt it's usually smaller, and in an alloy it also counts how the atoms share the space.", "Our own script averages the atoms' charges, and gives any maximum of the density on a bond between two like atoms of a non-metal or metalloid to those atoms.", "Electrons between the atoms, as in an electride, count as an atom's unless the density has a maximum there.", "The values leave out spin–orbit coupling.", "The remaining notes are on the crystal's structure and ground state.", "r²SCAN puts the magnetic metals Cr, Fe and Co too low in energy beside many of their compounds, so one that has been made can seem unstable, most of all where that element is among its competing phases.", "r²SCAN can give a metal moments that are too large, or that the real one lacks, and can choose the wrong order."], "caution": "The crystal's structure or ground state is in some doubt; see the notes after the results.", "structure": {"cell": {"a": 9.587, "b": 9.708, "c": 9.965}, "sites": [["Y", "8l", 0, 0.2864, 0.228], ["Y", "8m", 0.1985, 0, 0.1839], ["Y", "8n", 0.2876, 0.3159, 0], ["Co", "4g", 0, 0.1147, 0], ["Co", "4i", 0, 0, 0.3912], ["Sn", "2b", 0, 0.5, 0.5], ["Sn", "2d", 0.5, 0, 0.5]], "relaxed_in": "r²SCAN", "starting_structure": "a calculated one from the Materials Project"}, "values": {"mean_charges_e": {"Y": 1.08, "Co": -2.04, "Sn": -2.4}, "charges_of_unlike_sites_e": {"Y1": 0.76, "Y2": 1.23, "Y3": 1.25, "Co1": -1.92, "Co2": -2.16}, "mean_basin_volumes_Å3": {"Y": 21.8, "Co": 27.3, "Sn": 46.3}}, "ground_state": {"method": "r²SCAN", "program": "our DFT code", "energy_above_hull_meV_per_atom": 33, "magnetic_order": "ferrimagnetic", "kind_of_order_is_decided_in_this_method": false}, "notes_on_the_results": {"notes": ["The remaining notes are on the crystal's structure and ground state.", "The magnetic order is undecided, since the lowest states are too close to rank with confidence."]}, "run_times": {"this_property": ["Our DFT code, r²SCAN single point with Bader charges (18 atoms, 192 k-points, spin-polarised): 2.1 min on 16 vCPUs (Intel Xeon)."]}}